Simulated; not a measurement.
{"formula": "HgCl2", "space_group": "Pnma", "property": "the band gap in LAK, TASK, mTASK or HLE17, semilocal stand-ins for a hybrid", "method": {"name": "a meta-GGA made for gaps, starting from the crystal as relaxed in r²SCAN+rVV10", "program": "VASP 6.6.1", "settings": {"functional": "LAK"}, "run_in": "LAK", "in_general": "Each meta-GGA is self-consistent on the ground state's structure and magnetic order, without spin–orbit coupling. Against measured gaps, our mean signed errors for s–p semiconductors and for insulators over 4.5 eV were: TASK +0.1 and −0.5 eV, mTASK +0.4 and +0.5, LAK −0.2 and −2.4, HLE17 −0.3 and −1.7, and r²SCAN −0.6 and −2.5. All were low for oxides with empty d shells, and TASK averaged −0.7 in oxides and fluorides. VASP gives the levels, and our own scripts find the band edges. Any check in GPAW calls Libxc through a wrapper of our own for LAK and HLE17, and makes some of its PAW files afresh."}, "values": {"band_gap_in_LAK_in_eV": 3.39, "excess_of_the_least_direct_gap_over_the_band_gap_in_LAK_in_eV": 0}, "structure": {"cell": {"a": 12.642, "b": 5.863, "c": 4.269}, "sites": [["Hg", "4c", 0.1249, 0.25, 0.0462], ["Cl", "4c", 0.2676, 0.25, 0.3831], ["Cl", "4c", 0.4833, 0.25, 0.7941]], "relaxed_in": "r²SCAN+rVV10", "starting_structure": "a measured one from the Crystallography Open Database"}, "notes_on_the_results": {"notes": ["Band gap in LAK, by VASP, on the structure that r²SCAN+rVV10 gave: 3.39 eV, direct, at Γ.", "Band gap in r²SCAN+rVV10 itself, by our DFT code in the ground state: 3.16 eV, direct, at Γ."]}, "run_times": {"this_calculation": ["VASP, LAK ground state and band-edge search (12 atoms, 32 k-points): 5.4 min on 16 vCPUs (Intel Xeon)."]}}